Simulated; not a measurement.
{"step": "Si–H → bare Si + H on a nearby anion", "site": "a dangling bond on Si, backed by three Si", "place": "0.6 Å into the Si from interface 1, the upper (001) face of Si under HfO₂", "stack": "HfO₂ on Si(001)", "series": ["the step X–H → bare X + H on a nearby anion (X is the site's own atom), at the dangling bonds in a stack of HfO₂ on Si(001)"], "model": "The clean cell has 237 atoms and is 10.9 × 10.9 Å in the plane. It repeats 17 Å of Si and 14 Å of amorphous HfO₂, with no vacuum. The cell is a periodic stack of 17 Å of Si(001), at its own r²SCAN lattice in the plane, and 14 Å of amorphous HfO₂, of about 10.0 g/cm³. The channel's two faces have 24 Si–O and 4 Si–H bonds, and 2 Si–Si between their own atoms. The film has just enough oxygen to close every shell. The learned potentials NEP89 and PET-MAD melted the film and cooled it over about 160 ps, with restraints that kept the faces' chosen bonds, the layers and a small dipole, and kept it from crystallising. It was chosen from several such quenches for a clean gap and a weak field in the channel, in r²SCAN. r²SCAN made and undid 24 defects in it, to let it settle, and relaxed its atoms and its period. A real interface has many local structures, and this is only one model.", "method": "Plane-wave PAW DFT in our DFT code, with waves that fade out about a cutoff of 510 eV and end at 561, the one k-point (¼, ¼, ¼) and 0.01 eV of Gaussian smearing. A model of springs sketched routes for this step, with its possible partners and the sides from which they meet. A learned potential followed those, and proposed 4 routes. The meta-GGA r²SCAN took a single point at each one's top, and relaxed the ends of the lowest 2, with all atoms free in a fixed lattice. It ran a climbing-image nudged elastic band of five inner images on 1 of them. The screened hybrid HSE06 then relaxed that route's ends and band again. The values in the double range-separated hybrid HISS are single points on HSE06's structures. The values in the GGA RPBE are single points on r²SCAN's structures. The periodic images of each stage's fitted dipole are removed by this study's own model of layered dielectrics. Every functional's start, top and end were solved with a search for lower electronic states. This is one step at one site of one model, and another mechanism can be lower. The energies have no vibrations, tunnelling or temperature.", "known_errors": "Against 10 measured activation energies of H₂'s reaction with dangling bonds and of the H's loss, with zero-point terms, HSE06 was 0.35 eV off on average (16% of their size). That missed our marks, but beat predicting no change between like cases. The others' mean misses were: HISS 0.36 eV (17%), r²SCAN 0.39 eV (18%). At the Si and Ge of a channel, its barriers counted from H₂ in the gas were on average 0.33 eV too low (21%), and its energies to free an H atom 0.48 eV too high (18%). Some of the measured barriers count from H₂ dissolved in the oxide, which could move that first error by 0.1 eV (6%) either way. Those are all in Si, SiGe, SiC or SiO₂, and no other material's, passivant's or step's energy was checked. In 162 cases drawn at random, a wider search from another seed found a top over 0.1 eV lower in r²SCAN for 11, by up to 1.05 eV (65% of its barrier). In 124 cases, VASP's r²SCAN barrier on the same structures differed by 0.01 eV on average (0.9%).", "notes": ["In r²SCAN the end lies under 0.03 eV below the top, and so is hardly a minimum."], "conventions": "The reaction energy is the end's less the start's. Each is this route's own local minimum, with the reactants or the products side by side, and their lowest form can lie well under it. Atoms keep their numbers in the clean stack, but for added ones and the site's own H, which follow those, and z runs across the layers. Each near atom is given in one periodic image, so a bond may cross the cell's edge. An IAO charge is an atom's charge in our DFT code's intrinsic atomic orbitals.", "bonds_in_HSE06": {"broken": ["Si100–H238"], "formed": ["O192–H238"]}, "barrier_eV": {"HSE06": 0.96, "HISS": 1.13, "r²SCAN": 0.94, "RPBE": 0.81}, "reverse_barrier_eV": {"HSE06": 0.07, "HISS": 0.09, "r²SCAN": 0.02, "RPBE": 0.02}, "reaction_energy_eV": {"HSE06": 0.88, "HISS": 1.04, "r²SCAN": 0.92, "RPBE": 0.79}, "agreement_of_the_functionals": {"spread_of_the_barrier": "0.32 eV, or 33% of HSE06's barrier", "all_give_the_reaction_energy_one_sign": true}, "paths": {"HSE06": {"distance_along_it_angstrom": [0.0, 0.34, 0.58, 0.94, 1.21, 1.55, 1.83], "uncorrected_energy_eV": [0.0, 0.01, 0.05, 0.22, 0.56, 0.99, 0.94], "lengths_angstrom": {"Si100–H238": [1.48, 1.48, 1.48, 1.49, 1.57, 1.85, 2.08], "O192–H238": [2.32, 2.26, 2.14, 1.9, 1.63, 1.2, 1.04]}}, "r²SCAN": {"distance_along_it_angstrom": [0.0, 0.29, 0.64, 0.95, 1.25, 1.57, 1.72], "uncorrected_energy_eV": [0.0, 0.01, 0.07, 0.24, 0.63, 0.97, 0.96], "lengths_angstrom": {"Si100–H238": [1.48, 1.48, 1.48, 1.5, 1.6, 1.89, 2.02], "O192–H238": [2.31, 2.27, 2.1, 1.88, 1.57, 1.17, 1.07]}}}, "hydrogen's_vibrations_in_r²SCAN": {"moving_atoms_with_all_others_held": ["H238"], "harmonic_modes_per_cm": {"start": [574, 589, 2208], "top": ["622i", 1027, 1094], "end": [952, 1040, 1688]}, "zero_point_energy_to_add_eV": {"barrier": {"H": -0.078, "D": -0.055}, "reverse_barrier": {"H": -0.097, "D": -0.068}, "reaction_energy": {"H": 0.019, "D": 0.014}}}, "rates": {"about": "Estimates as (kT/h) exp(−barrier/kT), with any zero-point term above, and with no entropy or tunnelling. They are for atoms that already lie as at that end, so the supply of a reactant isn't in them. A barrier under 0.15 eV has none, nor has a path with no top between its ends, or an end that is held or that lies over a dip. The isotope ratio is from the harmonic partition functions of the modes above. An error of 0.1 eV is a factor of 18 at 125 °C, and of 6 at 400 °C.", "forward at 125 °C": {"log10_per_second": {"HSE06": 1.8, "HISS": -0.4, "r²SCAN": 2.0, "RPBE": 3.7}, "spread_in_decades": 4.1, "rate_over_that_with_D_for_every_moving_H": 2.3}, "forward at 400 °C": {"log10_per_second": {"HSE06": 6.5, "HISS": 5.3, "r²SCAN": 6.7, "RPBE": 7.7}, "spread_in_decades": 2.4, "rate_over_that_with_D_for_every_moving_H": 1.8}}, "electrons_in_HSE06": {"gap of Si, eV": 1.13, "start": {"iao_charges": {"H238": -0.07, "Si100": 0.05, "O192": -0.82}}, "top": {"iao_charges": {"H238": 0.2, "Si100": -0.28, "O192": -0.81}, "localised orbitals over the valence edge of Si": [{"eV": -0.4, "spin": "both", "filling": 1.0, "largest_shares": {"Si100": 0.16, "H238": 0.12, "O192": 0.06, "Si92": 0.06}}]}, "end": {"iao_charges": {"H238": 0.29, "Si100": -0.38, "O192": -0.79}, "localised orbitals over the valence edge of Si": [{"eV": -0.07, "spin": "both", "filling": 1.0, "largest_shares": {"Si100": 0.19, "H238": 0.1, "Si92": 0.04, "Si99": 0.04}}]}}, "ends_in_HSE06": {"start": [{"atom": "H238", "bonds_angstrom": {"Si100": 1.479}}, {"atom": "Si100", "bonds_angstrom": {"H238": 1.479, "Si91": 2.344, "Si92": 2.364, "Si99": 2.404}, "bond_angles_degrees": [106.1, 107.4, 108.6, 108.7, 111.8, 114.0]}, {"atom": "O192", "bonds_angstrom": {"Hf182": 2.097, "Hf224": 2.124, "Hf154": 2.139}, "bond_angles_degrees": [94.1, 118.7, 121.9]}], "end": [{"atom": "H238", "bonds_angstrom": {"O192": 1.039}}, {"atom": "Si100", "bonds_angstrom": {"Si91": 2.359, "Si92": 2.376, "Si99": 2.402}, "bond_angles_degrees": [102.2, 102.7, 105.4]}, {"atom": "O192", "bonds_angstrom": {"H238": 1.039, "Hf182": 2.225, "Hf224": 2.269, "Hf154": 2.287}, "bond_angles_degrees": [89.7, 100.0, 113.6, 114.1, 116.4, 120.0]}]}, "near_atoms_in_HSE06_angstrom": {"start": {"H238": [-0.86, 0.26, -0.45], "O192": [0.87, 0.12, 1.09], "Si100": [-1.06, -0.17, -1.85], "Hf224": [0.64, 2.23, 1.22], "Hf182": [0.3, -1.15, 2.65], "O112": [1.96, 2.13, -0.53], "Hf154": [2.93, 0.22, 0.54], "O164": [-1.37, 2.52, 1.05], "Si92": [0.88, -1.06, -2.87], "O114": [2.68, -2.02, 0.03], "O210": [-1.52, -0.13, 3.09], "Si103": [2.1, -2.58, -1.4], "Si99": [-2.71, -1.92, -1.78], "O132": [2.45, 1.96, 2.13], "Si91": [-1.93, 1.64, -3.07], "O110": [-3.07, -2.36, -0.28], "O150": [-0.1, 2.3, 3.14], "O193": [1.38, -0.1, 3.84], "O214": [1.78, -2.71, 2.57], "O191": [3.48, -0.66, 2.25], "Si84": [-0.4, -2.37, -4.41], "Si83": [-3.25, 0.37, -4.54]}, "top, those over 0.1 Å from the start": {"H238": [0.0, 0.0, 0.0], "O192": [0.72, 0.1, 0.96], "Si100": [-0.91, -0.14, -1.61], "Si99": [-2.6, -1.86, -1.73], "Si91": [-1.83, 1.58, -2.96]}, "end, those over 0.1 Å from the start": {"H238": [0.14, -0.05, 0.16], "O192": [0.75, 0.09, 0.99], "Si100": [-0.93, -0.12, -1.62], "Hf224": [0.63, 2.35, 1.19], "Hf182": [0.22, -1.21, 2.71], "Si99": [-2.6, -1.85, -1.75], "Si91": [-1.84, 1.58, -2.99]}}, "run_times": ["r²SCAN relaxation in our DFT code (237 atoms): 120 s on 16 vCPUs (AMD EPYC).", "r²SCAN single point with a search for lower states in our DFT code, 4 runs (237 atoms): 243 to 672 s each on 16 vCPUs (AMD EPYC, Intel Xeon).", "sketches of the reaction's routes from a model of springs: 5 s on 2 vCPUs (AMD EPYC).", "searches for saddles and their ends with a learned potential, and not DFT (237 atoms): 21 s on one shared H100.", "r²SCAN single point in our DFT code, 4 runs (237 atoms): 58 to 193 s each on 16 vCPUs (AMD EPYC, Intel Xeon).", "r²SCAN relaxation of a reaction's end in our DFT code, 4 runs (237 atoms): 174 to 311 s each on 16 vCPUs (Intel Xeon, Intel Xeon 6975P-C).", "r²SCAN elastic band in our DFT code (237 atoms): 1,841 s on 16 vCPUs (Intel Xeon).", "HSE06 relaxation in our DFT code (237 atoms): 712 s on 16 vCPUs (AMD EPYC).", "HSE06 single point with a search for lower states in our DFT code, 4 runs (237 atoms): 1,194 to 1,573 s each on 32 vCPUs (AMD EPYC).", "HSE06 relaxation of a reaction's end in our DFT code, 2 runs (237 atoms): 746 to 1,518 s each on 16 vCPUs (AMD EPYC, Intel Xeon).", "HSE06 elastic band in our DFT code (237 atoms): 2,919 s on 32 vCPUs (AMD EPYC).", "HISS single point with a search for lower states in our DFT code, 4 runs (237 atoms): 1,365 to 2,558 s each on 32 vCPUs (AMD EPYC, Intel Xeon).", "RPBE single point with a search for lower states in our DFT code, 4 runs (237 atoms): 204 to 834 s each on 16 vCPUs (AMD EPYC, Intel Xeon).", "r²SCAN displacements of hydrogen in our DFT code, 3 runs (237 atoms): 234 to 613 s each on 16 vCPUs (AMD EPYC, Intel Xeon)."]}